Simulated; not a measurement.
{"formula": "Mg3MoN4", "space_group": "Pmn2_1", "property": "band gap", "method": {"name": "HSE06, without phonons or spin–orbit coupling, but for the values that name the coupling", "program": "dft"}, "notes": ["HSE06's band edges were sought on its k-mesh, at points where the ground state's bands lie at or near their edges, and where its own levels pointed to a narrower gap. So a place that symmetry doesn't fix is usually taken from those bands, and is only rough.", "Coordinates of k are in the reciprocal axes of the conventional cell."], "caution": "The crystal's structure or ground state is in some doubt; see the notes after the results.", "structure": {"cell": {"a": 6.727, "b": 5.816, "c": 5.227}, "sites": [["Mg", "2a", 0, 0.1612, 0], ["Mg", "4b", 0.2476, 0.3309, 0.4993], ["Mo", "2a", 0, 0.8293, 0.4905], ["N", "2a", 0, 0.1351, 0.5967], ["N", "2a", 0, 0.8266, 0.1379], ["N", "4b", 0.2306, 0.6774, 0.5974]], "relaxed_in": "r²SCAN", "starting_structure": "a calculated one from the Materials Project"}, "values": {"band_gap_eV": 4.26, "gap_type": "indirect", "valence_top_at": "near k = (0, 0, 0.38)", "conduction_bottom_at": "zone-boundary point k = (0.5, 0, 0.5)", "least_direct_gap_eV": 4.32, "least_direct_gap_at": "zone-boundary point k = (0.5, 0, 0.5)", "band_gap_with_spin_orbit_eV": 4.25}, "ground_state": {"method": "r²SCAN", "program": "dft", "energy_above_hull_meV_per_atom": 0, "band_gap_eV": 3.45, "magnetic_order": "none"}, "notes_on_the_results": {"notes": ["The gap with spin–orbit coupling is HSE06's, less the 0.01 eV that the coupling takes from the gap in r²SCAN on this structure.", "The remaining notes are on the crystal's structure and ground state.", "Learned potentials relaxed some other structures of this formula and put them higher, and DFT didn't calculate them, so one may still be lower."], "on_the_method": {"known_error": "In our tests on crystals other than halides to which it gave 4 to 6 eV, HSE06 missed 14 measured band gaps by 0.4 eV on average, nearly always too narrow, and 28 edges of absorption by as much, either way."}}, "run_times": {"this_property": ["HSE06 single point with band energies (16 atoms, 36 k-points, bands at 6 k-points): 45 s on 16 vCPUs (AMD EPYC).", "r²SCAN+SOC single point with band energies (16 atoms, 48 k-points, with a search for the band edges): 2.4 min on 16 vCPUs (AMD EPYC).", "Together these used 50 vCPU-minutes.", "Of these, the runs added for a study of the band edges with spin–orbit coupling used 38 vCPU-minutes."]}}